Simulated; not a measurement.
{"formula": "Fr2LiTaS4", "space_group": "Fddd", "property": "electric field gradients and quadrupole couplings", "method": {"name": "r²SCAN+rVV10", "program": "dft", "known_error": "In our tests on 74 crystals, 83 quadrupole couplings of various elements lay typically 10% from the measured ones, and within 25% four times in five, though small ones can be far off."}, "notes": ["The gradients are for atoms at rest. Vzz is the tensor's principal value of largest size. A coupling is the size of eQVzz/h, for the isotope's tabulated quadrupole moment Q (Stone, IAEA, INDC(NDS)-0833, 2021).", "Spin–orbit coupling is left out, which can move the gradients at and beside Ta. In our tests it moved some heavy elements' by next to nothing, and Bi's in Bi₂Se₃ by over half.", "We haven't compared a gradient at Fr with measurement, so the known error doesn't cover it.", "The remaining notes are on the crystal's structure and ground state.", "Nearly all the compounds of Fr from which the hull is built are copies of like elements' compounds, so a missing competing phase is likelier than usual.", "The gap in r²SCAN+rVV10 is typically 20 to 30% too narrow, by our tests."], "caution": "Some of these results are doubtful; see the notes after them.", "values": {"sites": {"Fr": {"Vzz_1e21_V_per_m2": 16.2, "asymmetry": 0.85}, "Li": {"Vzz_1e21_V_per_m2": -0.04, "asymmetry": 0.52, "Vzz_axis": "along a", "isotope": "7Li", "quadrupole_coupling_size_MHz": 0.039, "highest_NQR_line_MHz": 0.02}, "Ta": {"Vzz_1e21_V_per_m2": -8.54, "asymmetry": 0.63, "isotope": "181Ta", "quadrupole_coupling_size_MHz": 655, "highest_NQR_line_MHz": 134}, "S": {"Vzz_1e21_V_per_m2": -0.87, "asymmetry": 0.63, "isotope": "33S", "quadrupole_coupling_size_MHz": 1.47, "highest_NQR_line_MHz": 0.78}}}, "structure": {"origin_choice": 2, "cell": {"a": 5.923, "b": 14.062, "c": 24.817}, "sites": [["Fr", "16g", 0.125, 0.125, 0.2999], ["Li", "8a", 0.125, 0.125, 0.125], ["Ta", "8b", 0.125, 0.125, 0.625], ["S", "32h", 0.1058, 0.282, 0.8241]], "relaxed_in": "r²SCAN+rVV10", "starting_structure": "a guess, made by putting other elements into another crystal's structure, with its cell estimated from like compounds, by learned potentials and a fit to DFT's volumes"}, "ground_state": {"method": "r²SCAN+rVV10", "program": "dft", "energy_above_hull_meV_per_atom": 0, "magnetic_order": "none"}, "notes_on_the_results": {"notes": ["Where the asymmetry is near 1, Vzz's sign and axis say little."]}, "run_times": {"this_property": ["r²SCAN+rVV10 single point with electric field gradients (16 atoms, 80 k-points): 18 s on 16 vCPUs (Intel Xeon)."]}}